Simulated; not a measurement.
{"formula": "Nb4SiC2S", "space_group": "P-6m2", "property": "optical response and colour of a metal", "method": {"name": "r²SCAN", "program": "dft", "known_error": "In our tests on 21 metals, its reflectance near 633 nm missed the measured one by 4 percentage points in the median, but by 19 to 28 in copper, TiN and AuAl₂, and in an earlier test by 38 in VN."}, "notes": ["The spectrum is that of independent particles, without local fields or spin–orbit coupling. The free electrons' damping isn't calculated, but taken as 0.1 eV. The transitions between bands are smeared by 0.1 eV, and their lifetimes, which would smooth peaks and dips, are left out.", "A reflectance is a flat surface's at normal incidence, and the colour is that of its mirror reflection in daylight. They and ε are means over polarisations. The film is free-standing and has that mean ε, and the sunlight is AM1.5G. The sphere is far smaller than the wavelength, and a value for a range is a mean over photon energy.", "The lowest plasmon is taken as the first energy at which ε₁ rises through zero with an ε₂ under 2, or under 5 if that zero is sharp. The strongest peak of energy loss can lie far higher. Over 8 eV ε₁ often grazes zero, so the plasmon can be many eV wide, and another zero could have counted. Its energy hasn't been tested against measurement."], "structure": {"cell": {"a": 3.287, "c": 11.837}, "sites": [["Nb", "2g", 0, 0, 0.3497], ["Nb", "2h", "1/3", "2/3", 0.1569], ["Si", "1a", 0, 0, 0], ["C", "2i", "2/3", "1/3", 0.2543], ["S", "1d", "1/3", "2/3", 0.5]], "relaxed_in": "r²SCAN", "starting_structure": "a calculated one from the Open Quantum Materials Database"}, "values": {"unscreened_plasma_energy_of_free_electrons_eV": 4.55, "least_unscreened_plasma_energy_over_polarisations_eV": 4.24, "polarisation_of_plasmon_and_onset": "none, as they are those of the mean ε", "lowest_plasmon_eV": 21.81, "interband_onset_eV": null, "reflectance_percent": {"450 nm": 49, "550 nm": 54, "633 nm": 59, "650 nm": 60}, "permittivity_at_633_nm": {"ε1": -5.0, "ε2": 19}, "interband_ε2": {"0.5 eV": 70, "0.75 eV": 40, "1 eV": 39, "1.25 eV": 49, "1.5 eV": 38, "2 eV": 19, "3 eV": 12, "5 eV": 9.8}, "plasmonic_quality_−ε1/ε2_at_633_nm": 0.26, "colour_CIELAB": {"L*": 79, "a*": 3, "b*": 5, "C*": 6}, "sunlight_absorbed_by_an_opaque_piece_percent": 39, "daylight_through_a_10_nm_film_percent": 25, "width_of_hyperbolic_range_eV": 0.0, "absorption_of_a_small_sphere_in_water_um2_per_um3": {"400 to 700 nm": 16, "700 to 1350 nm": 3.7}, "mean_interband_ε2_from_800_to_2500_nm": 45}, "ground_state": {"method": "r²SCAN", "program": "dft", "energy_above_hull_meV_per_atom": 65, "magnetic_order": "none"}, "notes_on_the_results": {"notes": ["The free electrons' plasma energy is 4.55 eV (4.7 across c and 4.2 along c). The mean ε₁ first rises through zero at 0.88 eV, but with an ε₂ of 41 that is too damped to count as a plasmon. The lowest zero that is sharp, or has little loss, is the plasmon at 21.81 eV.", "Up to 8 eV, the mean ε₂ of the transitions between bands has local peaks of 73 at 0.4 eV and 49 at 1.3 eV. It is already over 1 at 0.3 eV, the lowest energy that is looked at, so no onset is given. A clear window, in which it stays under 1 just above the plasmon, is looked for only where the plasmon lies under 5 eV.", "At 633 nm, depending on the polarisation, it reflects 56% across c and 65% along c, a contrast of 9 points.", "The absorption of a small sphere of it in water has no strong, clear peak between 0.5 and 5 eV, but rises to 44 μm² per μm³ by 5 eV. The sphere's plasmon needs ε₁ near −3.5 and a small ε₂.", "From 2.74 eV to 3.99 eV, ε₁ is negative for one polarisation and positive for another, and that is the widest of several such stretches. But to count as hyperbolic it has to be larger in size than ε₂ in both, and no such range is 0.05 eV wide. Within that stretch it comes nearest at 3.04 eV, where ε is 1.1 + 12i across c and −1.2 + 13i along c."]}, "run_times": {"this_property": ["r²SCAN single point with independent-particle optics (8 atoms, 676 k-points, 93 bands, k·p interpolation between the k-points): 53 s on 4 vCPUs (Intel Xeon)."]}}